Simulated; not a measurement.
{"formula": "KEuGeS4", "space_group": "P2_1", "property": "the phonon spectrum, its stability, and the vibrational entropy and zero-point energy", "method": {"name": "harmonic phonons, starting from the crystal as relaxed in r²SCAN+rVV10", "program": "dft", "settings": {"functional": "r2SCAN"}, "run_in": "r²SCAN+rVV10", "by_quantity": ["standard entropy: r²SCAN+rVV10, harmonic, at 298 K", "heat capacity: r²SCAN+rVV10, harmonic, at constant volume, at 298 K", "highest phonon at Γ without LO–TO splitting: r²SCAN+rVV10, harmonic"], "in_general": "Force constants come from frozen waves, after relaxing the crystal again if the functional is another, and the LO–TO splitting from Born charges. Anharmonicity is left out, so a structure that heat keeps stable can have imaginary modes. Soft modes depend strongly on the cell, and therefore on the functional. Nine in ten simple crystals' entropies lie within 6% of measured ones (76 tests; CRC Handbook; Robie and Hemingway, 1995). The DFT code gives the forces and Born charges. Our own scripts find the force constants and frequencies at the calculated wavevectors. phonopy interpolates between them, and the scripts sum over its modes.", "caveats": ["The ground state's runs didn't search the filling of the open d or f shell, so a state of lower energy, perhaps with a gap, may have been missed."]}, "notes": ["Dispersion: every mode's frequency in cm⁻¹ along three lines from Γ, in the reciprocal axes of the conventional cell, up to the wave that doubles the primitive cell. A point with * is interpolated."], "structure": {"cell": {"a": 6.617, "b": 6.665, "c": 8.522, "beta": 107.71}, "sites": [["K", "2a", 0.2359, 0, 0.4363], ["Eu", "2a", 0.2657, 0.9743, 0.9426], ["Ge", "2a", 0.2807, 0.5188, 0.1831], ["S", "2a", 0.0742, 0.5726, 0.9283], ["S", "2a", 0.0844, 0.5243, 0.3478], ["S", "2a", 0.4739, 0.2568, 0.7704], ["S", "2a", 0.4786, 0.246, 0.212]], "relaxed_in": "r²SCAN+rVV10", "starting_structure": "a measured one from the Crystallography Open Database"}, "values": {"has_no_imaginary_phonon_by_r²SCAN+rVV10": true, "lowest_optical_phonon_at_Γ_(negative_if_imaginary)_by_r²SCAN+rVV10_in_cm⁻¹": 68, "highest_phonon_at_Γ_without_the_LO_shift_by_r²SCAN+rVV10_in_cm⁻¹": 408, "lowest_phonon_among_the_waves_that_double_the_cell_(negative_if_imaginary)_by_r²SCAN+rVV10_in_cm⁻¹": 24, "most_imaginary_phonon_(negative_or_0_if_there_is_none)_by_r²SCAN+rVV10_in_cm⁻¹": 0, "top_of_the_phonon_spectrum_by_r²SCAN+rVV10_in_cm⁻¹": 414, "mean_phonon_frequency_by_r²SCAN+rVV10_in_cm⁻¹": 184, "ratio_of_the_lowest_phonon_gap's_upper_edge_to_its_lower_(1_if_there_is_no_gap)_by_r²SCAN+rVV10": 1.06, "zero-point_energy_by_r²SCAN+rVV10_in_meV_per_atom": 34.2, "vibrational_entropy_at_298_K_by_r²SCAN+rVV10_in_J/(K·mol_of_atoms)": 34.0, "harmonic_heat_capacity_at_298_K_by_r²SCAN+rVV10_in_J/(K·mol_of_atoms)": 22.9}, "notes_on_the_results": {"notes": ["Harmonic phonons with r²SCAN+rVV10, by frozen waves at 8 distinct wavevectors, interpolated by phonopy from a superlattice that is at least 13 Å across. The k-mesh here reaches 36 Å, and not a metal's usual 48 or more, to fit in a usual run's memory and time. The softest waves were calculated again with more k-points. The electrons are smeared by 0.15 eV, which weakens any anomaly that comes from the Fermi surface.", "Stability: no mode is imaginary at the wavevectors that were calculated, and the interpolation finds none between them, though it can miss a weak instability to a uniform strain.", "At Γ the optical modes are at 68, 71, 73, 76, 76, 81, 82, 95, 103, 106, 114, 117, 119, 125, 133, 134, 136, 143, 145, 166, 175, 182, 191, 194, 202, 222, 224, 228, 229, 236, 243, 371, 372, 374, 375, 389, 391, 406 and 408 cm⁻¹. The whole spectrum's top is 414 cm⁻¹.", "On the zone's boundary, where a wave doubles the cell, the lowest mode at each point is 24 cm⁻¹ at q = (0, 0, 1/2), 36 cm⁻¹ at q = (1/2, 0, 1/2), 43 cm⁻¹ at q = (0, 1/2, 0), 45 cm⁻¹ at q = (0, 1/2, 1/2), 47 cm⁻¹ at q = (1/2, 0, 0), 52 cm⁻¹ at q = (1/2, 1/2, 1/2) and 52 cm⁻¹ at q = (1/2, 1/2, 0). The softest has 46% of its kinetic energy on Eu, 32% on S and 19% on Ge, and moves the atoms mostly along b. Here q is in the reciprocal axes of the conventional cell.", "Branches, with each element's share of their kinetic energy: 28 from 0 to 204 cm⁻¹ (45% S, 21% K, 20% Eu, 13% Ge); 6 from 217 to 243 cm⁻¹ (89% S); 4 from 368 to 378 cm⁻¹ (84% S, 16% Ge); 2 from 388 to 395 cm⁻¹ (69% S, 31% Ge); 2 from 405 to 414 cm⁻¹ (67% S, 33% Ge). The widest gap between them spans 125 cm⁻¹. The lowest gap runs from 204 to 217 cm⁻¹, and the frequency of its upper edge is 1.06 times that of its lower edge.", "The mean frequency is 184 cm⁻¹. By element it is 98 for K, 95 for Eu, 205 for Ge and 222 for S. At 298 K the root-mean-square displacement along one axis, averaged over all directions, is 0.167 Å for K, 0.111 Å for Eu, 0.108 Å for Ge and 0.125 Å for S.", "The zero-point energy is 34.2 meV per atom, and the vibrational free energy, with it, is −21 meV per atom at 298 K, −156 at 600 K and −395 at 1000 K. At 298 K the entropy is 34.0 and the heat capacity at constant volume 22.9 J/(K·mol of atoms), which is 92% of 3R. These leave out anharmonicity, thermal expansion, the electrons' part and the spins' part.", "Along (ζ, 0, 0), ζ = 0: 0 (×3), 68, 71, 73, 76, 76, 81, 82, 95, 103, 106, 114, 117, 119, 125, 133, 134, 136, 143, 145, 166, 175, 182, 191, 194, 202, 222, 224, 228, 229, 236, 243, 371, 372, 374, 375, 389, 391, 406, 408; ζ = 1/4*: 26, 29, 49, 67, 68, 72, 75, 76, 82, 84, 96, 100, 104, 110, 117, 120, 122, 129, 134, 135, 139, 149, 167, 175, 183, 189, 196, 203, 218, 226, 229, 231, 238, 243, 371, 373, 373, 375, 389, 392, 405, 411; ζ = 1/2: 47, 51, 53, 56, 70, 76, 77, 78, 82, 83, 96, 96, 105, 109, 117, 117, 122, 125, 131, 132, 138, 154, 166, 178, 182, 187, 198, 204, 217, 227, 230, 230, 242, 242, 371, 372, 374, 374, 388, 392, 405, 414.", "Along (0, ζ, 0), ζ = 0: as above; ζ = 1/4*: 20, 27, 43, 64, 66, 71, 72, 77, 80, 81, 99, 103, 103, 112, 121, 124, 129, 134, 135, 137, 148, 152, 167, 176, 187, 193, 194, 202, 222, 223, 225, 228, 236, 241, 369, 372, 375, 377, 391, 393, 407, 408; ζ = 1/2: 43 (×2), 48 (×2), 68 (×2), 74 (×2), 81 (×2), 100 (×2), 109 (×2), 126 (×2), 132 (×2), 137 (×2), 155 (×2), 174 (×2), 193 (×2), 199 (×2), 218 (×2), 227 (×2), 237 (×2), 369 (×2), 377 (×2), 394 (×2), 408 (×2).", "Along (0, 0, ζ), ζ = 0: as above; ζ = 1/4*: 16, 19, 31, 64, 68, 75, 76, 78, 81, 85, 97, 101, 105, 115, 117, 119, 123, 130, 133, 136, 142, 145, 167, 174, 183, 191, 195, 201, 219, 227, 228, 230, 236, 243, 371, 373, 374, 375, 389, 393, 406, 409; ζ = 1/2: 24, 29, 46, 61, 61, 76, 79, 79, 83, 88, 99, 100, 104, 116, 117, 118, 124, 124, 134, 135, 142, 145, 168, 172, 183, 192, 195, 200, 218, 228, 230, 231, 234, 243, 372, 373, 375, 376, 389, 394, 405, 409."]}, "run_times": {"this_calculation": ["r²SCAN+rVV10 single point, 233 runs (spin-polarised): from 3.7 min (14 atoms, 288 k-points) to 59 min (28 atoms, 144 k-points) on 16 vCPUs, summing to 60 h.", "r²SCAN+rVV10 single point, with its SCF unconverged, 8 runs (28 atoms, spin-polarised): from 20 min (4×4×4 k-mesh) to 1.8 h (144 k-points) on 16 vCPUs, summing to 4.8 h.", "phonopy, phonon spectrum and thermal properties from given force constants (14 atoms): 3 s on 4 vCPUs (Intel Xeon).", "phonopy, phonon dispersion from given force constants (14 atoms): 2 s on 4 vCPUs (Intel Xeon).", "Together these used 1033 vCPU-hours."]}}